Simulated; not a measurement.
{"subject": "Diffusion of one Sn adatom on Fe(100)", "series": ["Adatoms on Fe(100), in which the adatom changes", "Sn adatoms on metals' bcc (100) faces, in which the substrate's metal changes"], "method": {"RPBE": "Plane-wave PAW in the DFT code, with a cutoff of 420 eV (the middle of a smooth one), 3 × 3 k-points centred on Γ, Gaussian smearing of 0.15 eV extrapolated to zero, and a dipole correction. Spin is collinear, with a free moment. Each site and saddle is converged to 0.03 eV/Å on DFT's own forces, and each saddle's DFT curvature along its path is negative or nearly zero, unless a doubt says otherwise. Forces had an SCF tolerance of 1e-6 eV an atom, which is looser than the default. Each energy had the default, and the program's search for lower electronic states. In a magnetic slab that search keeps the order of the slab's moments.", "r²SCAN+rVV10": "Converged in the same way at its own lattice constant (-0.2%), with a cutoff of 510 eV. Its points began at RPBE's, and it had no search of its own for other sites or paths.", "search": "The learned potential PET-OMat-S v1.0.0, corrected to this case's 20 RPBE points, proposed the structures. From 5 unlike places it found 1 site and traced 1 path between sites, and 2 exchanges with one surface atom, of which DFT followed the lowest if it came within about 0.6 eV of the hops. Every energy here is DFT's, but which sites a saddle joins, and the stability of each point in other directions, rest on that corrected potential.", "left_out": "The energies have no zero-point or thermal part, and no spin–orbit coupling. The cell is neutral, and the surface has no defects but those named."}, "known_errors": ["Against 87 measured barriers on flat faces, mostly of metals, r²SCAN+rVV10's median error is 26% (0.08 eV), more often too high than too low, which misses our mark of 20%. Between cases that share an adatom or a substrate and differ by over 0.1 eV, it has the right order in 169 of 186 pairs, with a mean error of 47% of the mean difference. The measurements have errors too, and those of different laboratories sometimes differ severalfold. On the 67 that all three have, the median errors are 25% in r²SCAN+rVV10, 26% in PBEsol and 19% in RPBE.", "Against 26 measured adsorption energies of metal atoms, nearly all on metals, r²SCAN+rVV10's median error is 26% (0.53 eV; always guessing the measured median gives 15%), and it binds too strongly in 21. That misses our mark of 10%.", "A harder search from other starts, begun on another potential, was made for 24 random cases of this sort. It changed none of 31 barriers by over 0.03 eV, and 2 more had a value in only one of the searches. Rearranged structures are only met by chance, and it met one over 0.1 eV below the usual search's lowest in 1 of those cases. In one its lowest site was 1.6 eV (20%) higher.", "In 15 random cases on flat metals, two more layers with a finer k-mesh and more vacuum changed barriers by a mean of 0.01 eV (2% of their mean size) and at most 0.03 eV, and adsorption energies by a mean of 0.04 eV (1% or less of their mean size) and at most 0.14 eV. In 1 case the larger cell gave no barrier. In one more the two cells' lowest sites were unlike structures, 2.8 eV apart.", "In 11 random cases on flat metals, a wider cell changed barriers by a mean of 0.01 eV (3% of their mean size) and at most 0.07 eV, and adsorption energies by a mean of 0.04 eV (1% of their mean size) and at most 0.11 eV. In one more the two cells' lowest sites were unlike structures, 1.1 eV apart."], "meanings": "An adsorption energy is from the clean slab and the free atom, and is negative where the atom binds. A barrier for hopping is the highest saddle on the lowest route that was found from the adatom's lowest site to a copy of it, less that site's energy. A structure counts as rearranged, and not as a site, if an atom of the slab has left its place, or if the adatom lies over 2 Å below where it would touch the slab from above (by covalent radii). In an exchange the adatom takes a surface atom's place, and that atom becomes the adatom. Its barrier also counts from the lowest site.", "energies_eV": {"barrier for hopping, in the easiest direction": {"RPBE": 0.663, "r²SCAN+rVV10": 0.962}, "barrier for exchange with a surface atom": {"RPBE": 0.704, "r²SCAN+rVV10": 1.084}, "adsorption energy": {"RPBE": -3.672, "r²SCAN+rVV10": -4.484}}, "rates_per_second": {"about": "At 25, 100, 250 and 400 °C, for crossing one copy of that saddle from the site that its barrier counts from, by transition-state theory with no tunnelling or recrossing. Every method takes RPBE's prefactors, which treat the adatom alone, on a held slab, as a quantum harmonic oscillator. The prefactors haven't been checked against measurements, and an error of 0.1 eV in a barrier changes a rate 49-fold at 25 °C and 5.6-fold at 400 °C.", "hopping, in the easiest direction": {"prefactor": "2.5e12, 2.5e12, 2.5e12, 2.5e12 (from vibrations of 2.8, 2.8 and 3.3 THz at the site, and 3.1 and 3.4 THz across the saddle)", "RPBE": "1.5e1, 2.7e3, 1.0e6, 2.7e7", "r²SCAN+rVV10": "1.4e-4, 2.5e-1, 1.3e3, 1.5e5"}, "exchange with a surface atom": {"prefactor": "2.5e12, 2.5e12, 2.5e12, 2.5e12 (assumed to be that for hopping in the easiest direction, so these rates may be tenfold off or more)", "RPBE": "3.1e0, 7.7e2, 4.1e5, 1.3e7", "r²SCAN+rVV10": "1.2e-6, 5.7e-3, 8.9e1, 1.9e4"}}, "routes_in_RPBE": {"barrier for hopping, in the easiest direction": "Routes of this height span the whole plane. On the corrected potential one of them has 1 move, of 2.9 Å, and advances by (-2.9, 0.0) Å.", "barrier for exchange with a surface atom": "On the corrected potential the Fe atom that is pushed out ends 4.3 Å from where the adatom was."}, "sites_and_saddles_in_RPBE": {"lowest site": {"place": "a fourfold hollow", "nearest_neighbours_A": "4 Fe at 2.70, 1 Fe at 3.02", "height_over_the_clean_slab's_outermost_atom_A": 1.65, "most_displaced_atom_of_the_slab": "Fe, by 0.13 Å", "adatom's_Bader_charge_e": -0.14, "adatom's_Hirshfeld_moment_muB_along_the_top_layer's": -0.22, "change_in_the_work_function_eV": 0.23, "atoms_around_the_adatom_A": "Sn 0.00 0.00 0.00; Fe 1.52 -1.52 -1.64; Fe 1.52 1.52 -1.64; Fe -1.52 1.52 -1.64; Fe -1.52 -1.52 -1.64; Fe 0.00 0.00 -3.02; Fe 2.87 0.00 -3.06; Fe 0.00 -2.87 -3.06; Fe 0.00 2.87 -3.06; Fe -2.87 0.00 -3.06"}, "saddle of the hop": {"energy_over_the_lowest_site_eV": 0.663, "place": "a bridge", "nearest_neighbours_A": "2 Fe at 2.57", "height_over_the_clean_slab's_outermost_atom_A": 1.77, "most_displaced_atom_of_the_slab": "Fe, by 0.37 Å", "adatom's_Bader_charge_e": 0.01, "adatom's_Hirshfeld_moment_muB_along_the_top_layer's": -0.19, "change_in_the_work_function_eV": 0.17, "adatom's_rough_share_of_the_motion_along_the_path": 0.93, "atoms_around_the_adatom_A": "Sn 0.00 0.00 0.00; Fe 0.00 -1.79 -1.83; Fe 0.00 1.80 -1.83; Fe -1.37 0.00 -3.12; Fe 1.37 0.00 -3.12; Fe 2.74 -1.46 -1.74; Fe -2.74 -1.46 -1.74; Fe -2.73 1.47 -1.74; Fe 2.74 1.47 -1.74"}, "saddle of the exchange": {"energy_over_the_lowest_site_eV": 0.704, "nearest_neighbours_A": "1 Fe at 2.62, 2 Fe at 2.67, 1 Fe at 2.74, 1 Fe at 2.99", "height_over_the_clean_slab's_outermost_atom_A": 1.16, "most_displaced_atom_of_the_slab": "Fe, by 1.70 Å, with its neighbours 2 Fe at 2.39, 1 Fe at 2.42, 1 Fe at 2.58, 1 Sn at 2.62 Å", "adatom's_Bader_charge_e": -0.1, "adatom's_Hirshfeld_moment_muB_along_the_top_layer's": -0.16, "change_in_the_work_function_eV": 0.19, "adatom's_rough_share_of_the_motion_along_the_path": 0.44, "atoms_around_the_adatom_A": "Sn 0.00 0.00 0.00; Fe -1.84 -1.85 -0.28; Fe -0.87 2.24 -1.16; Fe 2.24 -0.87 -1.16; Fe 0.60 0.60 -2.61; Fe 1.95 1.95 -1.15; Fe -2.18 0.56 -2.47; Fe 0.56 -2.18 -2.47; Fe -3.82 -0.81 -1.13; Fe -0.81 -3.83 -1.13; Fe -2.24 -2.24 -2.64"}, "end of the exchange": {"nearest_neighbours_A": "1 Fe at 2.61, 1 Fe at 2.70, 2 Fe at 2.81, 2 Fe at 2.87, 1 Fe at 2.89, 2 Fe at 3.03", "height_over_the_clean_slab's_outermost_atom_A": 0.52, "most_displaced_atom_of_the_slab": "Fe, by 2.71 Å, with its neighbours 1 Fe at 2.33, 2 Fe at 2.43, 1 Sn at 2.61 Å", "place": "in the place of the atom that it pushed out", "adatom's_Bader_charge_e": -0.03, "adatom's_Hirshfeld_moment_muB_along_the_top_layer's": -0.07, "change_in_the_work_function_eV": 0.0, "atoms_around_the_adatom_A": "Sn 0.00 0.00 0.00; Fe -1.73 -1.72 0.93; Fe 1.33 1.33 -1.93; Fe -1.54 1.32 -1.94; Fe 1.33 -1.54 -1.94; Fe -0.13 2.81 -0.55; Fe 2.81 -0.13 -0.55; Fe -1.53 -1.53 -1.92; Fe -0.18 -2.99 -0.46; Fe -2.99 -0.18 -0.46; Fe -0.11 -0.11 -3.41; Fe 2.77 2.76 -0.57; Fe -2.96 2.75 -0.55; Fe 2.76 -2.97 -0.55"}}, "clean_surface": {"work_function_eV": {"RPBE": 3.71, "r²SCAN+rVV10": 3.82}, "top_layer's_d_band_centre_from_the_Fermi_level_eV": {"RPBE": {"Fe": -1.15}}, "largest_Hirshfeld_moment_of_an_atom_muB": {"RPBE": 3.12, "r²SCAN+rVV10": 3.29}}, "free_atom": {"moment_muB": {"RPBE": 2.0, "r²SCAN+rVV10": 2.0}}, "run_times": ["r²SCAN+rVV10 relaxation of a bulk metal in the DFT code (1 atoms): 10 s on 8 vCPUs (AMD EPYC).", "r²SCAN+rVV10 relaxation of a clean slab (96 atoms): 678 s on 16 vCPUs (AMD EPYC).", "RPBE relaxation of a bulk metal in the DFT code (1 atoms): 7 s on 8 vCPUs (AMD EPYC).", "RPBE relaxation of a clean slab, 2 runs (96 atoms): 72 to 321 s each on 16 vCPUs (AMD EPYC).", "search for sites and paths on the learned potential PET-OMat-S v1.0.0 (97 atoms): 93 s on 8 vCPUs (Intel Xeon).", "RPBE single points that steer the search in the DFT code, 5 runs (97 atoms): 16 to 23 s each on one H100.", "search for sites and paths on the learned potential PET-OMat-S v1.0.0, corrected to the DFT points so far, 2 runs (97 atoms): 178 to 187 s each on 8 vCPUs (Intel Xeon).", "RPBE points that settle a minimum, and its search for lower states, in the DFT code, 2 runs (97 atoms): 35 to 45 s each on one H100.", "RPBE points that settle a saddle, and its search for lower states, in the DFT code, 2 runs (97 atoms): 49 to 56 s each on one H100.", "RPBE single point of a clean slab, with the search for lower states, in the DFT code (96 atoms): 370 s on 16 vCPUs (AMD EPYC).", "RPBE states of a free atom in the DFT code (1 atoms): 39 s on 8 vCPUs (AMD EPYC).", "RPBE single points for the adatom's vibrations in the DFT code, 2 runs (97 atoms): 35 to 43 s each on one H100.", "r²SCAN+rVV10 single point of a clean slab, with the search for lower states, in the DFT code (96 atoms): 722 s on 16 vCPUs (AMD EPYC).", "r²SCAN+rVV10 states of a free atom in the DFT code (1 atoms): 259 s on 8 vCPUs (AMD EPYC).", "r²SCAN+rVV10 points that settle a minimum, and its search for lower states, in the DFT code (97 atoms): 46 s on one H100.", "r²SCAN+rVV10 points that settle a saddle, and its search for lower states, in the DFT code, 2 runs (97 atoms): 71 to 81 s each on one H100."]}